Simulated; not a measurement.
{"step": "Al(acac)* → Al* + acac*", "abbreviations": {"acac": "acetylacetonate, C5H7O2"}, "face": "Ru(10-15)", "about": "Part of a network of reactions for the thermal atomic layer deposition of Ru on itself. The slab was cut from the crystal at rev-vdW-DF2's lattice (a = 2.711, c = 4.276 Å), and is 7.2 Å thick, with its lowest 50% of atoms held. It has narrow (0001) terraces, between steps of both close-packed sorts. In rev-vdW-DF2's tests of this slab with Cl, CO and an adatom, a finer k-mesh than the energies' moved an energy of adsorption by up to 0.01 eV (0.6%), a wider cell (where the site was the same) by 0.01 eV (0.6%), and more held layers by 0.13 eV (7.0%), where the percentages are of those energies' mean size.", "method": "Plane-wave PAW DFT in our DFT code. rev-vdW-DF2 made the structures and vibrations, from starts that learned potentials proposed, and r²SCAN+rVV10, optB88-vdW and RPBE are single points on those structures. optB88-vdW is close kin to rev-vdW-DF2, so their agreement shows little, and RPBE has no dispersion, so it binds large fragments too weakly. A star marks what is adsorbed. Each fragment is alone in its cell on a clean face, where a film that grows is crowded and rough. Energies are electronic, with no zero-point energy unless they say so. The slab is Ru80, with its lowest 40 atoms held, in a cell of 1.35 nm² by 25 Å, with a dipole correction. Its k-mesh is 2×2 shifted for structures and 3×3 for energies, which are extrapolated from a Gaussian smearing of 0.2 eV. Each energy had a search for lower electronic states. rev-vdW-DF2's also tested for a magnet, and the other methods have spin only where it found one. Wavenumbers are with the slab held still, so by the reduced mass the stretch of a bond to one of its atoms is too low, by up to about half where that atom is much the lighter. Reactants and products are each at their lowest found, and apart, from runs that aren't among those timed here. Atoms count as bonded within 1.22 times the sum of their covalent radii plus 0.1 Å, and hollows of different stacking aren't told apart.", "search": "The learned potential PET-MAD began 32 scans, and refined the lowest, which it also tried at 24 other places. Another learned potential climbed from 32 copies of the lowest tops. DFT tried 2 of the lowest paths, and a lower one may exist. Moves between sites and conformers are taken to be faster than the step. One calculator jumped between all these structures, which is the likely cause of any warning on its trajectory's energy.", "known_errors": ["Against 15 barriers of small molecules on Ru, Rh, Ir and NiAl, derived from measurements (three are those of functionals that match molecular beams, one of them RPBE), the mean absolute error was 0.41 eV (46% of the mean size) in rev-vdW-DF2, 0.50 (55%) in r²SCAN+rVV10, 0.35 (39%) in optB88-vdW and 0.16 (18%) in RPBE. On average rev-vdW-DF2 put the 7 from the gas 0.56 eV (77%) too low, the 5 splittings on the surface 0.29 eV (31%) too low and the 3 recombinations 0.28 eV (22%) too high. In rev-vdW-DF2, 29 differences between them of over 0.2 eV (0.87 on average) were 58% off, and 86% had the right sign. So rev-vdW-DF2 missed our pass mark (0.2 eV and 25%, with differences under 50% off and 85% right in sign). RPBE met it. Trends between faces are barely tested. No measured case had a halogen, a precursor or a large ligand, or was on Mo or a silicide.", "In all 26 whole reactions that were checked against tabulated enthalpies (of metal halides, carbonyls and RuO₄), all four methods put the way from the gaseous precursor to the film too far uphill, by a mean 1.6 to 1.9 eV a molecule (47% to 57% of the mean size). Their spread doesn't show this error, and how it's shared among the steps is unknown.", "A random 162 steps were searched again on PET-MAD alone, about three times as hard and from another seed. In rev-vdW-DF2 its top was over 0.1 eV lower (about 14% of a typical barrier) in 24, and that much higher in 11. Only 10 of the lower ones were converged saddles that lead to the products, and those were at most 0.5 eV lower.", "As a test of the program alone, VASP made r²SCAN+rVV10 single points on the same structures for 1099 steps of smaller fragments without spin. Its barriers differed from our DFT code's by a mean 0.004 eV (0.6% of their mean size), and by at most 0.03."], "outcome": "The top is a saddle that was converged on DFT's forces, with a negative curvature along its mode. DFT relaxations from its two sides gave the structures before and after it. Those could stop at 0.05 eV/Å, so either may be a shelf and no true minimum.", "top_above_the_reactants_eV": {"rev-vdW-DF2": 1.11, "r²SCAN+rVV10": 1.2, "optB88-vdW": 1.12, "RPBE": 1.12, "range": "0.09 eV, 8% of their mean size (0.09 eV without RPBE)"}, "reaction_energy_eV": {"rev-vdW-DF2": 0.4, "r²SCAN+rVV10": 0.39, "optB88-vdW": 0.42, "RPBE": 0.33, "range": "0.09 eV, 23% of their mean size (0.03 eV without RPBE)", "signs": "agree"}, "rates": {"about": "By transition-state theory, at kT/h over the highest in free energy of the top and the two sides, with no tunnelling, diffusion or count of equivalent paths. Where two fragments meet, a constant is per site, and is to be multiplied by both coverages. The adsorbate's atoms vibrate harmonically on a rigid slab, with imaginary modes and those under 50 cm⁻¹ raised to that, which understates the entropy of what is loosely bound.", "°C": [200, 300, 400], "forward": {"rev-vdW-DF2_zero_point_change_to_the_top_eV": 0.0, "rev-vdW-DF2_prefactor_over_the_top_at_300_°C_per_s": "6.3e+12", "log10_rate_constant_per_s": {"rev-vdW-DF2": [0.9, 3.0, 4.5], "r²SCAN+rVV10": [0.0, 2.3, 3.9], "optB88-vdW": [0.8, 3.0, 4.4], "RPBE": [0.8, 2.9, 4.4], "range": [0.9, 0.7, 0.6], "range_without_RPBE": [0.9, 0.7, 0.6]}}, "backward": {"rev-vdW-DF2_zero_point_change_to_the_top_eV": -0.01, "rev-vdW-DF2_prefactor_over_the_top_at_300_°C_per_s": "2.5e+12", "log10_rate_constant_per_s": {"rev-vdW-DF2": [4.9, 6.2, 7.1], "r²SCAN+rVV10": [3.9, 5.4, 6.5], "optB88-vdW": [5.0, 6.3, 7.2], "RPBE": [4.1, 5.5, 6.6], "range": [1.1, 0.9, 0.7], "range_without_RPBE": [1.1, 0.9, 0.7]}}}, "in_rev-vdW-DF2": {"apart": {"Al(acac)*": "Al to 5 Ru; C to 1 Ru (×3); O to 1 Ru", "Al*": "Al to 5 Ru", "acac*": "O to 1 Ru (×2); C to 1 Ru (×2)"}, "along_the_path": {"before": {"eV_against_the_top_on_the_structures_mesh": -0.76, "parting_Al1–O15_Å": 1.9, "bonded": "Al to 5 Ru; C to 2 Ru; O to 1 Ru (×2); C to 1 Ru"}, "top": {"eV_against_the_top_on_the_structures_mesh": 0.0, "parting_Al1–O15_Å": 2.85, "bonded": "Al to 5 Ru; O to 1 Ru (×2); C to 1 Ru (×2)"}, "after": {"eV_against_the_top_on_the_structures_mesh": -0.08, "parting_Al1–O15_Å": 3.27, "bonded": "Al to 5 Ru; O to 1 Ru; C to 1 Ru (×2); O to 2 Ru"}}, "at_the_top": {"bonds_to_the_slab_Å": {"Al1–Ru(s)": [2.52, 2.54, 2.59, 2.61, 2.75], "O7–Ru(s)": [2.02], "C8–Ru(s)": [2.25], "C10–Ru(s)": [2.23], "O15–Ru(s)": [2.14]}, "own_bonds_Å": {"C2–C6": 1.5, "C6–O7": 1.3, "C6–C8": 1.42, "C8–C10": 1.44, "C10–C11": 1.51, "C10–O15": 1.37}, "bader_charge_e": 0.34, "bader_charges_e": {"Al1": 1.21, "C2": 0.01, "C6": 0.73, "O7": -1.08, "C8": -0.13, "C10": 0.48, "C11": 0.02, "O15": -1.04}, "work_function_eV": {"clean": 4.87, "with_it": 4.42}, "d_band_centre_of_the_bonded_atoms_when_clean_eV": -1.42, "largest_move_of_a_slab_atom_Å": 0.12, "wavenumbers_cm-1": "78i 62 88 110 131 158 188 202 215 243 268 272 297 338 357 383 480 498 571 618 807 823 888 964 987 993 1002 1111 1205 1248 1338 1347 1353 1402 1407 1418 1426 1449 2892 2911 2941 2970 3012 3035 3068", "structure_Å": "Al1 0.00 0.00 0.57; C2 -6.99 -1.07 2.78; H3 -7.78 -0.78 2.07; H4 -7.18 -0.52 3.72; H5 -7.05 -2.15 2.97; C6 -5.65 -0.66 2.25; O7 -5.56 0.57 1.85; C8 -4.56 -1.57 2.28; H9 -4.76 -2.51 2.81; C10 -3.19 -1.38 1.87; C11 -2.15 -2.31 2.45; H12 -1.74 -1.86 3.37; H13 -1.30 -2.46 1.75; H14 -2.56 -3.30 2.69; O15 -2.70 -0.17 1.46; Ru(s) -0.33 1.36 -1.52; Ru(s) -0.03 -1.44 -1.52; Ru(s) -2.44 -0.28 -0.66; Ru(s) 1.95 1.56 -0.11; Ru(s) 2.24 -1.16 -0.11; Ru(s) -4.63 0.88 0.08; Ru(s) -4.39 -1.94 0.08"}}, "run_times": ["a search for a fragment's poses with the learned potential PET-MAD (95 atoms): 1,363 s on 16 vCPUs (Intel Xeon).", "a search for a step's saddles with the learned potential PET-MAD (95 atoms): 1,451 s on 16 vCPUs (Intel Xeon).", "rev-vdW-DF2 search for a saddle and its ends in our DFT code, with the learned potential PET-MAD choosing the steps, 2 runs (95 atoms): 723 to 1,938 s each on 16 vCPUs (AMD EPYC, Intel Xeon).", "rev-vdW-DF2 relaxation of a slab in our DFT code (80 atoms): 45 s on 16 vCPUs (AMD EPYC).", "rev-vdW-DF2 single point on a slab in our DFT code, with a search for lower electronic states, 3 runs (80 to 95 atoms): 31 to 501 s each on 16 vCPUs (AMD EPYC).", "r²SCAN+rVV10 single point on a slab in our DFT code, with a search for lower electronic states, 2 runs (80 to 95 atoms): 170 to 288 s each on 16 vCPUs (AMD EPYC, Intel Xeon).", "optB88-vdW single point on a slab in our DFT code, with a search for lower electronic states, 2 runs (80 to 95 atoms): 45 to 168 s each on 16 vCPUs (AMD EPYC, Intel Xeon).", "RPBE single point on a slab in our DFT code, with a search for lower electronic states, 2 runs (80 to 95 atoms): 39 to 54 s each on 16 vCPUs (AMD EPYC).", "searches for saddles and their ends with a learned potential, and not DFT (95 atoms): 55 s on one shared H100.", "rev-vdW-DF2 force constants of an adsorbate by finite differences in our DFT code, 3 runs (95 atoms): 731 to 1,425 s each on 16 vCPUs (AMD EPYC, Intel Xeon)."]}